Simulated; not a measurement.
{"formula": "TaAgZn2", "space_group": "P4/mmm", "property": "orbital make-up of the electronic states", "method": {"name": "r²SCAN, with Löwdin's projections of the states", "program": "our DFT code", "known_error": "In our tests on 61 crystals, our DFT code and VASP agreed within 0.05 eV on a centre and 1 point on a share nine times in ten, but another choice of orbitals often changes a share by 10 to 60% of itself, and typically moves a centre by 0.1 eV, or by 0.3 for an early metal's d and 0.7 for a metal's p."}, "notes": ["Our DFT code projects the states on free atoms' orbitals, made orthogonal by Löwdin's method, and our own script averages over energy, so counts and shares are approximate.", "A shell's centre is the mean energy of the middle 80% of its filled states, over all its element's atoms, and its marks are the means around their 10% and 90% points. Its count includes its share of the bonds, so a formally empty shell has one too.", "In our tests against measurement (in arXiv:1505.05245 and arXiv:2007.11150), r²SCAN put the d states of Zn and Cd 1.6 to 3.2 eV too high.", "Energies are from the Fermi level, and states are counted down to −12 eV, or −17 for Ta 5d and Zn 3d. A shell may have gaps between its marks, so its centre is a mean and needn't be a level. Weight in a distant band can pull a mark far out, and the centre too.", "Densities of states are of both spins, and are converged to about 5%, except beside narrow peaks and in dips. Those at the Fermi level are averaged over about 0.1 eV, so beside a steep edge they take in its tail.", "These states are calculated without spin–orbit coupling, which would split Ta 5d."], "caution": "Some of these results are doubtful; see the notes after them.", "structure": {"cell": {"a": 2.849, "c": 7.699}, "sites": [["Ta", "1a", 0, 0, 0], ["Ag", "1b", 0, 0, 0.5], ["Zn", "2h", 0.5, 0.5, 0.2551]], "relaxed_in": "r²SCAN", "starting_structure": "a calculated one from the Alexandria database"}, "values": {"filled_shells": {"Ta 5d": {"electrons_per_atom": 4.6, "centre_eV": -2.14, "lower_mark_eV": -5.4, "upper_mark_eV": -0.5}, "Ag 4d": {"electrons_per_atom": 9.9, "centre_eV": -5.26, "lower_mark_eV": -6.8, "upper_mark_eV": -4.1}, "Zn 3d": {"electrons_per_atom": 9.9, "centre_eV": -7.56, "lower_mark_eV": -7.9, "upper_mark_eV": -6.9}}, "states_at_the_fermi_level_per_eV_per_atom": 0.32, "mean_states_per_eV_per_atom_in_ranges_from_the_fermi_level": {"−1.5 to 0 eV": 0.5, "−0.3 to 0 eV": 0.34, "0 to 0.3 eV": 0.32, "0 to 1.5 eV": 0.29}, "shares_at_the_fermi_level_percent": {"Ta 5d": 52, "Ag 4d": 3, "Zn 3d": 2, "the rest": 43}, "states_at_the_fermi_level_per_eV_per_atom_of_its_element": {"Ta 5d": 0.66, "Ag 4d": 0.035, "Zn 3d": 0.011}}, "ground_state": {"method": "r²SCAN", "program": "our DFT code", "energy_above_hull_meV_per_atom": 80, "magnetic_order": "none"}, "notes_on_the_results": {"notes": ["Within 1.5 eV of the Fermi level the density of states, per eV and atom and averaged over about 0.1 eV, is highest (0.68) at −1.45 eV. It stays above half of that from −2.28 to −0.12 eV, which reaches beyond those 1.5 eV. Within 1.5 eV of the Fermi level it is lowest (0.21) at +1.30 eV.", "The rest of the states lies in shells that aren't named, such as most elements' outer s, or in no orbital, as between the atoms. At the Fermi level it is so large that the named shells are a poor description. Most metals' empty p shells aren't projected on, so their neighbours' counts and shares take in part of that weight."]}, "run_times": {"this_property": ["Our DFT code, r²SCAN single point with density of states (4 atoms, 720 k-points, 4,761-point k-mesh for the density of states): 17 s on 4 vCPUs (AMD EPYC)."]}}